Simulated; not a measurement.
{"material": "A free film of antipolar orthorhombic (Pbca) HfO2 with (001) faces, 6 layers of cations thick, at its crystal's own lattice, with 2 × (O replaced by 2 F) on each face of the cell", "series": ["A free film of antipolar orthorhombic (Pbca) HfO2 with (001) faces, 6 layers of cations thick, at its crystal's own lattice, with both faces ended alike. What changes is the ending.", "A free film of a compound in the phase antipolar orthorhombic (Pbca) with (001) faces, 6 layers of cations thick, at its crystal's own lattice, with 2 × (O replaced by 2 F) on each face of the cell. What changes is the compound."], "method": "Plane-wave PAW DFT in VASP 6.6.1, with static nuclei and a 600 eV cutoff, on a neutral periodic film of Hf24O44F8 with 14 Å of vacuum and a dipole correction. It was cut from the crystal's r²SCAN+rVV10 structure (indexed on a cell of 9.976, 5.215 and 5.042 Å at 90.0°, 90.0° and 90.0°), with a face of 5.215 × 9.976 Å at 90.0°. Energies are on a 2×1 k-mesh that is shifted off Γ. Levels are on a 2×2 one with Γ, which can miss a band's edge, and so are HSE06's energies, as differences from r²SCAN+rVV10's. One-shot HSE06 is HSE06's energy and levels on r²SCAN+rVV10's orbitals, without self-consistency. There is no vibrational energy, substrate or electrode. The learned potential PET-MAD, with an electrostatic term of ours, relaxed 1828 arrangements of a face on 5 cuts of the crystal, with the inside held, and then 120 whole films. With its steps, r²SCAN+rVV10 relaxed 5 structures, and this is the lowest that keeps the phase. The others ended +0.00, +2.02, +2.02 and +2.07 eV from it. No larger cell was searched, and no other phase unless the film fell into it. Every atom was free, with no symmetry. The other functionals' values are single points on that structure and on its crystal's. By our own marks, a film keeps its phase if at most a twentieth of its middle layers' bonds break, as few are new, and as vectors they lie within 0.35 Å of the crystal's on average. A bond that moves by over 1.2 Å counts as broken.", "known_errors": ["We have no measured energy for this sort of ending.", "The crystals' ionisation energies in HSE06, one-shot or self-consistent, against 9 from photoemission on oxides and GaN: 7% off on average (our mark is 10%), and 3 are too large in size; the changes between them are 71% off (mark 50%), and 24 of 27 go the right way. This missed our marks.", "A search with twice the effort, from another seed, found a lower form, by over 0.02 J/m², in 3 of 34 films with an ending or moved ions that keep their phase. The largest gain was 0.09 J/m², or 8% of their mean surface energy.", "The records give the forms so found, but a film with no such start may have missed as much.", "In PBEsol, Quantum ESPRESSO's energies for each area differ from VASP's by 1.1% on average, in 82 of our bare films.", "On average over the 348 of our bare HfO2 films that had both, one-shot HSE06 differs from self-consistent HSE06 by 0.3% in the energy for each area, +0.05 eV (+0.6%) in the ionisation energy and +0.13 eV (+2.5%) in the gap.", "Another code, our DFT code, with its own PAW files, puts the polar, antipolar and tetragonal crystals' r²SCAN+rVV10 energies over the monoclinic's within 2.1 meV per cation of VASP's, and within 3.5%."], "doubts": ["Some of these results are doubtful; see the notes after them."], "thickness_at_the_crystal's_density_nm": 1.51, "r²SCAN+rVV10_phase": "Of the 84 bonds that its middle has as cut, it has broken 0, and it has made 0 new. As vectors they lie 0.03 Å from the crystal's. The coordination there is 6.8. So it keeps its phase.", "energies": {"about": "The film's energy over that of its crystal and the gases, for the area of its two faces, so it's their mean. The cell takes up 8 HF and gives off 4 H2O, as free molecules at 0 K.", "surface_energy_J_per_m2": {"r²SCAN+rVV10": 0.207, "r²SCAN": -0.006, "PBEsol": 0.049, "LDA": 0.144, "one-shot HSE06": -0.043, "spread_as_percent_of_the_main_value": 121}, "the_compound's_usual_phase": "monoclinic (P2₁/c)", "the_film's_energy_over_that_phase's_crystal_and_the_gases_meV_per_cation": {"r²SCAN+rVV10": 79.9, "r²SCAN": 42.6, "PBEsol": 55.4, "LDA": 68.0, "one-shot HSE06": 45.4}, "its_own_crystal's_part_of_that_meV_per_cation": {"r²SCAN+rVV10": 24.0, "r²SCAN": 44.1, "PBEsol": 42.3, "LDA": 28.9, "one-shot HSE06": 56.9}, "coverage": "3.84 × (O replaced by 2 F) per nm²", "energy_of_the_change_from_the_bare_film_eV": {"for": "each (O replaced by 2 F)", "r²SCAN+rVV10": -3.252, "r²SCAN": -3.135, "PBEsol": -2.795, "LDA": -3.035, "one-shot HSE06": -2.917, "methods_agree_on_the_sign": "yes"}}, "r²SCAN+rVV10_stress": {"about": "The film's stress beyond its crystal's, as the mean of its two faces. It's positive where a face would shrink, and x is along the cell's first axis.", "surface_stress_N_per_m": {"xx": -0.17, "yy": 0.76, "xy": 0.0}}, "levels_eV": {"the_top's_vacuum_over_the_bottom's": {"r²SCAN+rVV10": 0.0, "r²SCAN": 0.0, "PBEsol": 0.0, "LDA": 0.0}, "about_the_edges": "Against the vacuum beside each face. The film's own edges are its last filled and first empty levels, wherever in the film they lie. The crystal's edges are those of the bulk, placed by the mean potential at the middle layers' cations, so they leave out surface states and confinement.", "the_film's_own_edges": {"r²SCAN+rVV10": {"top": {"ionisation_energy": 8.62, "electron_affinity": 3.58}, "bottom": {"ionisation_energy": 8.62, "electron_affinity": 3.58}, "gap": 5.04}, "one-shot HSE06": {"top": {"ionisation_energy": 9.39, "electron_affinity": 3.08}, "bottom": {"ionisation_energy": 9.39, "electron_affinity": 3.08}, "gap": 6.31}}, "the_crystal's_edges": {"r²SCAN+rVV10": {"top": {"ionisation_energy": 8.62, "electron_affinity": 3.7}, "bottom": {"ionisation_energy": 8.62, "electron_affinity": 3.7}, "gap": 4.92}, "one-shot HSE06": {"top": {"ionisation_energy": 9.38, "electron_affinity": 3.2}, "bottom": {"ionisation_energy": 9.38, "electron_affinity": 3.2}, "gap": 6.18}}, "change_in_the_crystal's_ionisation_energy_from_the_bare_film_as_the_faces'_mean": {"r²SCAN+rVV10": 0.74, "one-shot HSE06": 0.74, "methods_agree_on_the_sign": "yes"}, "a_triplet's_energy_over_this_state_in_r²SCAN+rVV10": "about 5.2. "}, "r²SCAN+rVV10_structure": {"about": "Coordinations are Hoppe's effective ones, with their weighted bond lengths. An anion's charge is Bader's, with its hydrogens'. A face's anions are those down to 1.2 Å under its outer layer of cations.", "space_group_within_0.05_A": "P2_1/c", "its_cut_leaves_two_like_faces": true, "the_crystal": {"coordination": 6.9, "bond_A": 2.132, "bader_charge_e": 2.66, "anions": ["8 O on 3 cations at 2.10 Å, -1.32 e", "8 O on 4 cations at 2.17 Å, -1.34 e"]}, "layers_of_cations_from_the_top": {"coordination": [5.6, 6.8, 6.8, 6.8, 6.8, 5.6], "bond_A": [2.056, 2.133, 2.132, 2.132, 2.133, 2.056], "bader_charge_e": [2.67, 2.66, 2.66, 2.66, 2.66, 2.67]}, "spacings_between_them_A": [2.452, 2.518, 2.514, 2.519, 2.452], "their_changes_from_the_crystal's_percent": [-2.7, -0.1, -0.3, -0.1, -2.7], "each_face's_anions_and_any_foreign_ones_inside": {"top": ["2 F on 1 cation at 1.91 Å, -0.70 e", "2 F on 2 cations at 2.14 Å, -0.74 e", "2 O on 2 cations at 1.97 Å, -1.26 e", "2 O on 3 cations at 2.09 Å, -1.30 e", "2 O on 4 cations at 2.19 Å, -1.34 e"], "bottom": ["2 F on 1 cation at 1.91 Å, -0.70 e", "2 F on 2 cations at 2.14 Å, -0.74 e", "2 O on 2 cations at 1.97 Å, -1.26 e", "2 O on 3 cations at 2.09 Å, -1.30 e", "2 O on 4 cations at 2.19 Å, -1.34 e"]}, "cell_A": [[5.215, 0.0, 0.0], [0.0, 9.976, 0.0], [0.0, 0.0, 29.8]], "fractional_positions": {"F": "0.1410 0.3913 0.7655; 0.6415 0.1084 0.7654; 0.1633 0.9981 0.7494; 0.6633 0.5020 0.7494; 0.3362 0.4980 0.2506; 0.8361 0.0021 0.2506; 0.3579 0.8917 0.2346; 0.8586 0.6087 0.2345", "O": "0.1230 0.6917 0.7227; 0.6229 0.8083 0.7227; 0.6237 0.2862 0.6901; 0.1238 0.2138 0.6901; 0.2435 0.4759 0.6719; 0.7435 0.0241 0.6719; 0.2625 0.9736 0.6682; 0.7626 0.5264 0.6682; 0.8900 0.7951 0.6422; 0.3901 0.7049 0.6421; 0.3740 0.2084 0.6067; 0.8739 0.2916 0.6067; 0.7595 0.0246 0.5850; 0.2594 0.4755 0.5850; 0.7383 0.5233 0.5846; 0.2382 0.9767 0.5846; 0.1212 0.7064 0.5610; 0.6212 0.7937 0.5610; 0.6214 0.2916 0.5225; 0.1215 0.2085 0.5225; 0.2389 0.4765 0.5001; 0.7390 0.0235 0.5001; 0.2606 0.9765 0.4999; 0.7607 0.5235 0.4999; 0.8781 0.7916 0.4775; 0.3782 0.7084 0.4775; 0.3784 0.2064 0.4391; 0.8784 0.2937 0.4390; 0.7614 0.0233 0.4154; 0.2614 0.4768 0.4154; 0.7402 0.5246 0.4151; 0.2401 0.9755 0.4150; 0.1257 0.7084 0.3933; 0.6256 0.7917 0.3933; 0.6095 0.2952 0.3579; 0.1096 0.2050 0.3579; 0.2370 0.4737 0.3318; 0.7370 0.0265 0.3318; 0.2560 0.9760 0.3282; 0.7561 0.5242 0.3281; 0.8758 0.7862 0.3100; 0.3758 0.7139 0.3100; 0.3766 0.1917 0.2774; 0.8765 0.3083 0.2773", "Hf": "0.4524 0.1131 0.7104; 0.9523 0.3868 0.7104; 0.9748 0.8669 0.7075; 0.4748 0.6331 0.7075; 0.0324 0.1159 0.6280; 0.5324 0.3841 0.6280; 0.5390 0.8868 0.6254; 0.0390 0.6132 0.6254; 0.4623 0.1153 0.5429; 0.9623 0.3847 0.5429; 0.4655 0.6158 0.5414; 0.9656 0.8842 0.5414; 0.0340 0.1159 0.4586; 0.5341 0.3842 0.4586; 0.0373 0.6153 0.4571; 0.5373 0.8848 0.4571; 0.4606 0.1132 0.3746; 0.9606 0.3869 0.3746; 0.9672 0.8841 0.3721; 0.4672 0.6160 0.3721; 0.5247 0.3670 0.2925; 0.0247 0.1331 0.2925; 0.5471 0.8870 0.2896; 0.0472 0.6133 0.2896"}}, "notes_on_the_results": {"doubts": ["The bare film that its change counts from lies on another cut of the crystal, so that change includes rearranging the film from one cut to the other.", "The bare film that its change counts from is only metastable, 0.16 J/m² over one that has left the phase, in r²SCAN+rVV10."]}, "run_times": ["a crystal's r²SCAN+rVV10 relaxation in VASP, with steps from PET-MAD, 2 runs (12 to 24 atoms): 473 to 482 s each on 16 vCPUs (AMD EPYC).", "a search of the faces with the learned potential PET-MAD, 14 runs (72 to 76 atoms): 161 to 755 s each on 16 vCPUs (AMD EPYC, Intel Xeon).", "a film's r²SCAN+rVV10 relaxation in VASP, with steps from PET-MAD, 10 runs (72 to 76 atoms): 733 to 2,039 s each on 16 vCPUs (AMD EPYC, Intel Xeon).", "relaxations with the learned potential PET-MAD, 6 runs (72 to 76 atoms): 38 to 161 s each on 8 vCPUs (AMD EPYC).", "a film's single points in VASP, in r²SCAN+rVV10, r²SCAN, PBEsol and the LDA, with Bader's charges by critic2, 2 runs (72 to 76 atoms): 1,609 to 1,629 s each on 16 vCPUs (AMD EPYC).", "a film's r²SCAN+rVV10 single point in VASP, as a triplet (76 atoms): 2,544 s on 16 vCPUs (AMD EPYC).", "a film's one-shot HSE06 single point in VASP, after one in r²SCAN+rVV10, 2 runs (72 to 76 atoms): 1,204 to 1,230 s each on 32 vCPUs (AMD EPYC).", "a crystal's single points in VASP, in r²SCAN+rVV10, r²SCAN, PBEsol and the LDA, with Bader's charges by critic2 (24 atoms): 298 s on 8 vCPUs (AMD EPYC).", "a crystal's one-shot HSE06 single point in VASP, after one in r²SCAN+rVV10, 2 runs (24 atoms): 238 to 265 s each on 16 vCPUs (AMD EPYC, Intel Xeon).", "a crystal's single points in VASP, in r²SCAN+rVV10, r²SCAN, PBEsol and the LDA, with Bader's charges by critic2, 2 runs (12 to 24 atoms): 176 to 325 s each on 16 vCPUs (AMD EPYC).", "a crystal's one-shot HSE06 single point in VASP, after one in r²SCAN+rVV10 (12 atoms): 135 s on 8 vCPUs (AMD EPYC).", "a molecule's r²SCAN+rVV10 relaxation in VASP, and its single points in the other functionals, 2 runs (2 to 3 atoms): 457 to 496 s each on 16 vCPUs (AMD EPYC)."]}